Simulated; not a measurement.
{"formula": "La2CoCu2", "space_group": "C2/m", "property": "relaxed structure and formation energy", "method": {"name": "r²SCAN", "program": "dft", "known_error": "On magnetic metals in our tests, it missed measured formation enthalpies by 0.08 eV per atom and volumes by 2% on average. Its competing phases and elements may have used any of our builds. Put on one zero, their energies agreed within 0.13 meV per atom in nine of ten, but about one magnetic run in fifty ended in another state."}, "notes": ["A learned potential took the relaxation's first steps, and DFT finished it. No distortion of lower symmetry was looked for, except any that an order of spins or orbitals brings, so the crystal may be unstable against one.", "The hull is built from a list of measured and predicted phases of these elements, in the same method. Most of those were relaxed by a learned potential and then loosely by DFT, which in a few left the potential's cell as it was.", "In our tests the cohesive energies of 22 transition metals missed by 0.4 eV per atom on average, and a compound carries its elements' errors in proportion.", "The states at the Fermi level are averaged over about 0.1 eV.", "A label such as La1 counts that element's sites, in the structure's order.", "The formation energy is relative to double hcp La, ferromagnetic fcc Co (lower in r²SCAN than its usual form) and fcc Cu.", "Our list of phases has no other structure of this formula, so none was compared.", "r²SCAN puts the magnetic metals Cr, Fe and Co too low in energy beside many of their compounds, so one that has been made can seem unstable, most of all where that element is among its competing phases. In our tests, the formation energies of CoSb, Co₂P, Zr₂Co, HfCo₂, FeGe, FeSi and Cr₃Si lay about 0.1 to 0.2 eV per atom above measured ones, but those of Pt's alloys with Cr or Fe (CrPt₃, FePt, FePt₃ and Fe₃Pt) lay about as far below.", "r²SCAN can give a metal moments that are too large, or that the real one lacks, and can choose the wrong order."], "values": {"formation_energy_eV_per_atom": -0.053, "energy_above_hull_meV_per_atom": 92, "cohesive_energy_eV_per_atom": 4.13, "band_gap_eV": 0.0, "states_at_fermi_level_per_eV_per_atom": 0.61, "unenhanced_sommerfeld_coefficient_mJ_per_K2_per_mol_of_atoms": 1.43, "density_g_per_cm3": 6.94, "volume_Å3_per_atom": 22.2, "magnetic_order": "antiferromagnetic", "kind_of_order_is_decided_in_this_method": true, "net_moment_μB_per_formula_unit": 0.0, "dimensions_of_bonding": 3, "is_polar": false, "nearest_neighbours_Å": {"Co–Cu": 2.41, "La–Co": 2.94}, "neighbours": {"La1": "4 Co (2 at 2.99, 1 at 3.26 and 1 at 3.37 Å), 7 Cu (2 at 3.11, 3 at 3.14 and 2 at 3.26 Å) and 6 La at 3.80 to 4.17 Å", "La2": "2 Co at 2.94 Å, 6 Cu at 2.98 to 3.23 Å and 8 La at 3.80 to 4.07 Å", "Co": "3 Cu (2 at 2.41 and 1 at 2.60 Å) and 6 La at 2.94 to 3.37 Å", "Cu1": "2 Co at 2.41 Å, 1 Cu at 2.43 Å and 6 La (2 at 3.11, 1 at 3.12 and 3 at 3.14 Å)", "Cu2": "1 Co at 2.60 Å, 1 Cu at 2.67 Å and 7 La at 2.98 to 3.26 Å"}, "shortest_distances_of_other_pairs_Å": {"Co–Co": 3.97}, "lowest_mixture_of_other_formulas": [{"formula": "LaCu2", "space_group": "P6/mmm", "share_of_atoms": 0.6, "formation_energy_eV_per_atom": -0.195, "structure_is_from": "the Materials Project"}, {"formula": "LaCo", "space_group": "P6_3/mmc", "share_of_atoms": 0.4, "formation_energy_eV_per_atom": -0.07, "structure_is_from": "our own calculations"}], "energy_above_that_mixture_meV_per_atom": 92}, "structure": {"cell": {"a": 10.863, "b": 3.966, "c": 11.705, "beta": 118.31}, "sites": [["La", "4i", 0.0628, 0, 0.357], ["La", "4i", 0.2047, 0, 0.1165], ["Co", "4i", 0.2554, 0, 0.6828], ["Cu", "4i", 0.3776, 0, 0.4185], ["Cu", "4i", 0.499, 0, 0.1137]], "relaxed_in": "r²SCAN", "before_relaxation": {"source": "a calculated one from the Alexandria database", "space_group": "C2/m", "cell": {"a": 10.89, "b": 3.933, "c": 11.56, "beta": 117.52}, "sites": [["La", "4i", 0.0682, 0, 0.3609], ["La", "4i", 0.2083, 0, 0.1212], ["Co", "4i", 0.2721, 0, 0.6969], ["Cu", "4i", 0.3762, 0, 0.4141], ["Cu", "4i", 0.4939, 0, 0.1126]]}}, "run_times": {"relaxation_and_ground_state": ["The learned potential PET-OMat, first guess at the structure, which DFT may not use (10 atoms): 8 s on 4 vCPUs (AMD EPYC).", "r²SCAN single point, 2 runs (10 atoms): 28 s (240 k-points, light settings) and 41 s (48 k-points, spin-polarised) on 4 vCPUs (AMD EPYC).", "r²SCAN single point, 26 runs (spin-polarised): from 13 s (10 atoms, 240 k-points, light settings) to 73 s (20 atoms, 240 k-points) on 16 vCPUs (AMD EPYC), summing to 16 min.", "r²SCAN relaxation, 4 runs (spin-polarised): from 39 s (10 atoms, 200 k-points, 5 steps) to 1.8 min (20 atoms, 120 k-points, 8 steps) on 16 vCPUs (AMD EPYC), summing to 5.3 min.", "r²SCAN single point with band energies (20 atoms, 240 k-points, bands at 156 k-points, spin-polarised): 3.1 min on 16 vCPUs (AMD EPYC).", "Together these used 6.7 vCPU-hours."]}}